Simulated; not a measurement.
{"formula": "Mg2NiSn", "space_group": "P6_3/mmc", "property": "orbital make-up of the electronic states", "method": {"name": "r²SCAN, with Löwdin's projections of the states", "program": "our DFT code", "known_error": "In our tests on 61 crystals, our DFT code and VASP agreed within 0.05 eV on a centre and 1 point on a share nine times in ten, but another choice of orbitals often changes a share by 10 to 60% of itself, and typically moves a centre by 0.1 eV, or by 0.3 for an early metal's d and 0.7 for a metal's p."}, "notes": ["Our DFT code projects the states on free atoms' orbitals, made orthogonal by Löwdin's method, and our own script averages over energy, so counts and shares are approximate.", "A shell's centre is the mean energy of the middle 80% of its filled states, over all its element's atoms, and its marks are the means around their 10% and 90% points. Its count includes its share of the bonds, so a formally empty shell has one too.", "Energies are from the Fermi level, and states are counted down to −12 eV, or −17 for Sn 5s and Sn 5p. A shell may have gaps between its marks, so its centre is a mean and needn't be a level. Weight in a distant band can pull a mark far out, and the centre too.", "Densities of states are of both spins, and are converged to about 5%, except beside narrow peaks and in dips. Those at the Fermi level are averaged over about 0.1 eV, so beside a steep edge they take in its tail.", "The rest of the states lies in shells that aren't named, such as most elements' outer s, or in no orbital, as between the atoms. Most metals' empty p shells aren't projected on, so their neighbours' counts and shares take in part of that weight.", "These states are calculated without spin–orbit coupling, which would split Sn 5p."], "structure": {"cell": {"a": 4.455, "c": 8.44}, "sites": [["Mg", "4f", "1/3", "2/3", 0.5765], ["Ni", "2c", "1/3", "2/3", 0.25], ["Sn", "2b", 0, 0, 0.25]], "relaxed_in": "r²SCAN", "starting_structure": "a calculated one from the Alexandria database"}, "values": {"filled_shells": {"Ni 3d": {"electrons_per_atom": 9.1, "centre_eV": -2.16, "lower_mark_eV": -3.2, "upper_mark_eV": -1.4}, "Sn 5s": {"electrons_per_atom": 1.6, "centre_eV": -8.21, "lower_mark_eV": -9.7, "upper_mark_eV": -4.0}, "Sn 5p": {"electrons_per_atom": 3.8, "centre_eV": -3.44, "lower_mark_eV": -5.8, "upper_mark_eV": -1.0}}, "states_at_the_fermi_level_per_eV_per_atom": 0.28, "mean_states_per_eV_per_atom_in_ranges_from_the_fermi_level": {"−1.5 to 0 eV": 0.4, "−0.3 to 0 eV": 0.2, "0 to 0.3 eV": 0.33, "0 to 1.5 eV": 0.32}, "shares_at_the_fermi_level_percent": {"Sn 5p": 37, "Ni 3d": 28, "Sn 5s": 2, "the rest": 34}, "states_at_the_fermi_level_per_eV_per_atom_of_its_element": {"Ni 3d": 0.31, "Sn 5s": 0.017, "Sn 5p": 0.41}}, "ground_state": {"method": "r²SCAN", "program": "our DFT code", "energy_above_hull_meV_per_atom": 31, "magnetic_order": "none"}, "notes_on_the_results": {"notes": ["Within 1.5 eV of the Fermi level the density of states, per eV and atom and averaged over about 0.1 eV, is highest (0.85) at the lower end of that range. Within 1.5 eV of the Fermi level it is lowest (0.19) at −0.40 eV."]}, "run_times": {"this_property": ["Our DFT code, r²SCAN single point with density of states (8 atoms, 405 k-points, 2,312-point k-mesh for the density of states): 29 s on 4 vCPUs (AMD EPYC)."]}}